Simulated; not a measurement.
{"property": "migration barrier of a dopant or an impurity", "host": "Sc2O3", "host_structure": "bixbyite", "guest": "Mn", "defect": "interstitial Mn", "charge": 2, "unpaired_electrons": 5, "choice_of_charge": "A rough first look in r²SCAN tried the charges +3, +2, +1 and 0. This one was taken as the lowest of those over part of the gap. It needn't be the stable one at a given Fermi level.", "definition": "The highest point of the lowest path that was found on which the guest can travel without end in at least one direction, counted from the defect's lowest form (a form is a relaxed local minimum), at a fixed charge and spin. As for diffusion in equilibrium, the path needn't pass through that form, though a guest that starts there has to get out of it first. The guest may take a host atom's site while that atom stays beside it (within 3.3 Å for the lowest form, unless the path has a lower one, and about 4.7 Å on the way, or 0.3 Å more in the larger cell). It leaves out the energy to form the defect, and any trapping at others.", "method": "Plane-wave PAW DFT in our DFT code, on the host's r²SCAN lattice, with the supercell fixed and all atoms free. Forms were relaxed from many starts and joined by climbing-image elastic bands, in r²SCAN at 420 eV, in 80 sites with one mean-value k-point. The search then went on from its low forms and hops in 320 sites with the Γ point. In all it took 357 relaxations and 199 bands in r²SCAN. r²SCAN's barrier is from single points on the deciding structures, at 520 eV with one mean-value k-point. HSE06's adds to each of those the change from r²SCAN to HSE06 in the 80-site cell, where both relaxed the forms and the bands. HSE06 had no search of its own. The number of unpaired electrons was held, and a path on which it changes could be lower. A charged cell has a uniform background, and no correction, which would nearly cancel in a barrier. There is no zero-point, thermal, spin–orbit or added dispersion term.", "known_errors": "Against measured barriers of interstitials, r²SCAN missed 13 in covalent semiconductors, mostly silicon, by 0.11 eV on average (at worst 0.75 too low); 5 of H, Li and He in TiO₂, SnO₂ and In₂O₃ by 0.42 eV on average (at worst 1.15 too low); and 10 loosely measured ones, most in nitrides, by 0.43 eV on average (at worst 1.15 too low). HSE06 did about as well. None was of a halogen or in HfO₂, ZrO₂ or Al₂O₃, and a measured barrier can include trapping or be along a harder direction. The search can miss a lower form or path. A second one, with other random starts and twice the effort, moved 3 of 97 barriers by over 0.1 eV. VASP, on the same structures, came within 0.02 eV of 18 r²SCAN barriers of closed-shell defects in hosts with a gap, on average, and 0.11 at worst.", "migration_barrier_eV": {"r2SCAN": 1.03, "HSE06": 1.12}, "r2SCAN_barrier_is_for_travel": "in all three dimensions", "directions": {"about": "These are r²SCAN's as relaxed, and those by extent count from form A. Directions and planes are in the conventional cell, and stand for their equivalents, which together may span more dimensions than one path does. All but the lowest had a lighter search, and so are upper bounds.", "r2SCAN_barriers_by_extent_of_travel_eV": {"in all three dimensions": 1.03}}, "path": {"about": "Structures and energies here are r²SCAN's as relaxed, before the final single points, and energies count from form A. A letter stands for all of a form's copies by symmetry, and a hop may be taken either way. Up to five of the lowest forms are listed, with those on the path. Other atoms than those named may lie well off their sites.", "forms": {"A": {"r2SCAN_energy_eV": 0.0, "is": "Mn between the sites. Nearest to the guest are 6 O at 2.10 to 2.20 Å and 4 Sc at 2.58 to 2.60 Å."}, "B": {"r2SCAN_energy_eV": 0.27, "is": "Mn between the sites. Nearest to the guest are 6 O at 2.12 Å."}, "C": {"r2SCAN_energy_eV": 0.39, "is": "Mn between the sites, with a displaced Sc atom 2.8 Å from it. Nearest to the guest are 3 O at 1.97 Å."}, "D": {"r2SCAN_energy_eV": 0.65, "is": "Mn between the sites. Nearest to the guest are 4 O at 1.90 to 2.04 Å."}, "E": {"r2SCAN_energy_eV": 0.86, "is": "Mn 0.4 Å from a site of Sc, with a displaced Sc atom 2.6 Å from it. Nearest to the guest are 4 O at 1.96 to 2.17 Å."}}, "hops": [{"hop": 1, "between": ["D", "A"], "largest_moves": "Mn by 2.0 Å", "r2SCAN_energies_along_it_eV": [0.65, 0.8, 1.03, 0.77, 0.21, 0.0], "is_the_highest": true}], "a_sequence_of_hops_that_repeats": [1, 1], "at_the_highest_saddle": "Nearest to the guest are 3 O at 1.85 to 1.91 Å."}, "other_spins_with_energies_over_this_lowest_form": [{"unpaired_electrons": 1, "lowest_form_eV": {"r2SCAN_in_the_smaller_cell": 0.22}, "top_of_its_path_eV": {"r2SCAN_in_the_smaller_cell": 2.76}}, {"unpaired_electrons": 3, "lowest_form_eV": {"r2SCAN_in_the_smaller_cell": 0.73}, "top_of_its_path_eV": {"r2SCAN_in_the_smaller_cell": 1.91}}], "r2SCAN_as_relaxed_by_sites_in_the_supercell_eV": {"80": 0.99, "320": 1.03, "80, for the larger cell's form and saddle": 0.99}, "structures": {"about": "The cells are the host's r²SCAN ones. The atoms are those within 4.5 Å of the guest, in Å from it, as r²SCAN relaxed them. The saddle needn't lie beside the lowest form.", "space_group": "Ia-3 (206)", "conventional_cell_ang": [[9.835, 0.0, 0.0], [0.0, 9.835, 0.0], [0.0, 0.0, 9.835]], "supercell_ang": [[-9.835, 9.835, 9.835], [9.835, -9.835, 9.835], [9.835, 9.835, -9.835]], "lowest_form": ["Mn 0.00 0.00 0.00", "O 0.11 -2.10 -0.04", "O -2.10 0.04 -0.11", "O 0.04 0.11 2.10", "O -0.26 0.08 -2.18", "O 2.18 -0.26 -0.08", "O 0.08 2.18 0.26", "Sc -1.49 -1.49 1.49", "Sc 1.37 -1.36 -1.74", "Sc -1.37 1.74 -1.37", "Sc 1.74 1.37 1.37", "O 2.41 0.11 -2.78", "O 0.11 2.78 -2.41", "O 2.78 2.41 -0.11", "O -2.57 -2.68 0.29", "O -0.29 -2.57 2.68", "O -2.68 -0.29 2.57", "Sc -1.23 -3.34 -1.23", "Sc 1.23 -1.23 3.34", "Sc -3.34 1.24 1.23", "O 0.09 -2.64 -2.75", "O 2.75 0.09 2.64", "O -2.64 2.76 -0.09", "Sc 0.88 1.25 -3.69", "Sc 3.69 0.88 -1.24", "Sc 1.25 3.69 -0.88", "Sc 0.88 -3.71 1.24", "Sc -3.71 -1.24 -0.88", "Sc -1.24 0.88 3.71", "Sc -1.24 -1.23 -3.68", "Sc 3.68 -1.24 1.23", "Sc -1.23 3.69 1.24", "O -2.60 -2.16 -2.38", "O 2.38 -2.60 2.16", "O -2.16 2.38 2.60", "O 2.83 -2.58 -2.36", "O -2.58 2.36 -2.83", "O 2.36 2.83 2.58"], "highest_saddle": ["Mn 0.00 0.00 0.00", "O 0.35 1.52 0.99", "O 0.65 -1.02 -1.45", "O -1.61 -0.53 0.87", "Sc 2.36 0.57 -0.74", "Sc -1.03 -2.32 -0.58", "O 0.97 1.67 -1.82", "Sc -0.64 0.48 2.60", "O -1.69 1.73 -1.38", "Sc -0.59 0.40 -2.70", "O -2.04 -0.94 -1.86", "O 2.77 -0.79 0.80", "Sc -0.23 2.98 -0.49", "Sc -3.09 0.40 -0.50", "O 0.56 -3.12 0.43", "O 0.93 -0.85 3.05", "Sc 1.86 -2.37 1.96", "O 3.20 1.89 0.49", "Sc 1.88 2.56 2.04", "O 3.42 -0.62 -1.88", "O -2.13 -3.24 0.88", "Sc 1.93 -1.75 -3.01", "Sc -3.06 -1.71 2.02", "O 0.59 1.83 3.60", "O -1.77 -0.97 3.56", "O -2.15 1.74 3.13", "O 0.51 -0.55 -4.13", "O 0.96 4.07 0.91", "O -1.75 3.96 0.45", "O -3.95 1.69 0.90", "O -4.30 -1.00 0.47", "O -1.71 -3.69 -1.82"]}, "warnings_in_any_run_including_those_set_aside": {"cutoff_below_recommended": "The cutoff of 420 eV is below the recommended 500 eV.", "changed_spin": "The magnetic moment of an atom or the cell changed by 0.6 Bohr magnetons between two SCF runs.", "changed_orbitals": "An atom's p, d or f electrons moved to other orbitals or atoms between two SCF runs.", "neb_end_point": "The last end point is at least 0.283 eV higher than another geometry on the same side of the energy maximum, so the barrier from this end point is underestimated.", "neb_electronic_states": "The barrier may be based on energies from two different electronic states."}, "run_times": ["a first look at one charge, with several r²SCAN relaxations side by side, in our DFT code (81 atoms): 495 s on 16 vCPUs (AMD EPYC).", "a stretch of the search, which is many r²SCAN relaxations and elastic bands, in our DFT code, 9 runs (81 atoms): 2,691 to 10,476 s each on 16 vCPUs (AMD EPYC).", "r²SCAN single point, in our DFT code, 10 runs (81 atoms): 19 to 44 s each on 16 vCPUs (AMD EPYC).", "a stretch of the search, which is many r²SCAN relaxations and elastic bands, in our DFT code, 3 runs (81 to 321 atoms): 1,536 to 7,122 s each on 32 vCPUs (AMD EPYC).", "r²SCAN single point, at the higher cutoff and on the finer mesh, in our DFT code, 2 runs (321 atoms): 234 to 409 s each on 16 vCPUs (AMD EPYC).", "relaxations in r²SCAN and then in HSE06, in our DFT code (81 atoms): 145 s on 16 vCPUs (AMD EPYC).", "elastic bands in r²SCAN and then in HSE06, with their ends' relaxations, in our DFT code (81 atoms): 483 s on 16 vCPUs (AMD EPYC).", "HSE06 single point, in our DFT code (81 atoms): 85 s on 16 vCPUs (AMD EPYC)."]}